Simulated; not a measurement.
{"formula": "Y2PtAu", "space_group": "Fm-3m", "property": "orbital make-up of the electronic states", "method": {"name": "r²SCAN, with Löwdin's projections of the states", "program": "our DFT code", "known_error": "In our tests on 61 crystals, our DFT code and VASP agreed within 0.05 eV on a centre and 1 point on a share nine times in ten, but another choice of orbitals often changes a share by 10 to 60% of itself, and typically moves a centre by 0.1 eV, or by 0.3 for an early metal's d and 0.7 for a metal's p."}, "notes": ["Our DFT code projects the states on free atoms' orbitals, made orthogonal by Löwdin's method, and our own script averages over energy, so counts and shares are approximate.", "A shell's centre is the mean energy of the middle 80% of its filled states, over all its element's atoms, and its marks are the means around their 10% and 90% points. Its count includes its share of the bonds, so a formally empty shell has one too.", "Energies are from the Fermi level, and states are counted down to −12 eV, or −17 for Y 4d. A shell may have gaps between its marks, so its centre is a mean and needn't be a level. Weight in a distant band can pull a mark far out, and the centre too.", "Densities of states are of both spins, and are converged to about 5%, except beside narrow peaks and in dips. Those at the Fermi level are averaged over about 0.1 eV, so beside a steep edge they take in its tail.", "The rest of the states lies in shells that aren't named, such as most elements' outer s, or in no orbital, as between the atoms. Most metals' empty p shells aren't projected on, so their neighbours' counts and shares take in part of that weight.", "The d shell of Y is wide enough to take in part of the neighbours' states, so its weight in the filled states and at the Fermi level can be too high.", "These states are calculated without spin–orbit coupling, which would split Au 5d and Pt 5d."], "caution": "The crystal's structure or ground state is in some doubt; see the notes after the results.", "values": {"filled_shells": {"Y 4d": {"electrons_per_atom": 2.1, "centre_eV": -2.83, "lower_mark_eV": -5.5, "upper_mark_eV": -0.3}, "Pt 5d": {"electrons_per_atom": 9.0, "centre_eV": -3.34, "lower_mark_eV": -4.2, "upper_mark_eV": -2.4}, "Au 5d": {"electrons_per_atom": 9.6, "centre_eV": -5.25, "lower_mark_eV": -5.6, "upper_mark_eV": -4.1}}, "states_at_the_fermi_level_per_eV_per_atom": 0.61, "mean_states_per_eV_per_atom_in_ranges_from_the_fermi_level": {"−1.5 to 0 eV": 0.46, "−0.3 to 0 eV": 0.59, "0 to 0.3 eV": 0.6, "0 to 1.5 eV": 0.83}, "shares_at_the_fermi_level_percent": {"Y 4d": 52, "Pt 5d": 10, "Au 5d": 4, "the rest": 34}, "states_at_the_fermi_level_per_eV_per_atom_of_its_element": {"Y 4d": 0.64, "Pt 5d": 0.25, "Au 5d": 0.098}}, "structure": {"cell": {"a": 7.065}, "sites": [["Y", "8c", 0.25, 0.25, 0.25], ["Pt", "4a", 0, 0, 0], ["Au", "4b", 0.5, 0.5, 0.5]], "relaxed_in": "r²SCAN", "starting_structure": "a calculated one from the Alexandria database"}, "ground_state": {"method": "r²SCAN", "program": "our DFT code", "energy_above_hull_meV_per_atom": 71, "magnetic_order": "none"}, "notes_on_the_results": {"notes": ["Within 1.5 eV of the Fermi level the density of states, per eV and atom and averaged over about 0.1 eV, is highest (1.52) at +1.25 eV. It stays above half of that from +0.73 to +1.48 eV. Within 1.5 eV of the Fermi level it is lowest (0.22) at the lower end of that range.", "The remaining notes are on the crystal's structure and ground state.", "The crystal lies 71 meV per atom above another structure of this formula, one from Alexandria in space group P2_1/m."]}, "run_times": {"this_property": ["Our DFT code, r²SCAN single point with density of states (4 atoms, 9×9×9 k-mesh, 16×16×16 k-mesh for the density of states): 16 s on 4 vCPUs (Intel Xeon)."]}}